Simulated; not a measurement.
{"material": "amorphous SiO₂/largely crystalline HfO₂ with an oxide layer of 75% Y and 25% Sr", "family": "dipole layers between amorphous silica and largely crystalline hafnia", "design": {"dopant": "Sr", "codopant": "Y", "share": 75}, "added_cations_1e14_per_cm2": {"Sr": 1.81, "Y": 5.44}, "method": "Learned potentials made this structure. NEP89 quenched the two films, and PET-MAD relaxed them, and then, with every mass set to 25 u, melted the middle of the stack at 5000 K, held it at 3200 K for 4.5 ps, cooled it to 1400 K in 9 ps and then to 100 K, and relaxed it. r²SCAN at 500 eV (PAW, Γ point, dipole correction) then relaxed it for up to 12 steps, towards 0.12 eV/Å. Atoms tagged 0 stayed where the potentials put them, and those tagged 2 moved as one body. The undoped stacks' and crystalline oxides' values were calculated beforehand in the DFT code, with the same PAW files. A threshold shift is the vacuum step of a blank, which is the same stack with a layer of HfO₂, less this stack's.", "check_against_measurements": "This method missed its check: for six elements, differences between mean shifts were 0.32 V off, where 0.25 was allowed and predicting no change gives 0.44. That supports a large change's direction, and not its size. The other quantities are unchecked. Measured with Sr alone, in other stacks: the most negative of five caps of unknown dose (Kirsch et al., Applied Physics Letters, 2008), whose shifts were 0.25 to 0.6 V in size (Sivasubramani et al., VLSI Symposium 2007). Measured with Y alone, in other stacks: −0.14 V for 0.1 nm of its oxide, and −0.22 V for 0.7 nm (Zheng et al., IEEE Transactions on Electron Devices, 2022).", "limits": "There is no silicon channel, gate metal or fixed charge, and the layer was put at the interface by hand. The potentials have no explicit long-range electrostatics. PET-MAD's energies favour large dipoles more than r²SCAN's do, so it probably exaggerates differences between layers. The slab's free faces can set its gap. The melt's height is fixed by an assumed volume for each oxide, which the added thickness mostly repeats.", "note": "This is one small glass. Its step scatters from glass to glass by 0.6 to 1.2 V, depending on the layer, so only the mean of many is a prediction. A state's shares are as the DFT code divides it among the atoms, and another division would give other shares.", "zero_of_the_shifts": "The blank only adds HfO₂ to HfO₂, which should shift nothing, yet its vacuum step lies 0.26 ± 0.05 V from that of the stack with no layer, for an unknown cause. So the zero of these shifts is unsure by about that much, and those from the blank were mostly more negative than the measured ones.", "threshold_shift_of_all_cells_V": {"mean": -0.587, "standard_error": 0.08, "cells": 128, "mean_from_the_stack_with_no_layer": -0.322}, "r2SCAN": {"vacuum_step_hafnia_less_silica_eV": -1.504, "slab_gap_eV": 4.0, "highest_filled_state_shares": {"Si": 0.01, "O": 0.93, "Hf": 0.03, "Y": 0.02, "Sr": 0.01}, "lowest_empty_state_shares": {"Si": 0.0, "O": 0.39, "Hf": 0.61, "Y": 0.0, "Sr": 0.0}, "threshold_shift_V": -0.588, "largest_force_left_eV_per_angstrom": 0.115, "dopants": {"Sr": {"effective_coordination_number": 5.54, "oxygen_bond_angstrom": 2.5, "share_of_its_oxygens_on_Si": 0.77, "share_of_its_oxygens_on_Hf": 0.31}, "Y": {"effective_coordination_number": 5.21, "oxygen_bond_angstrom": 2.275, "share_of_its_oxygens_on_Si": 0.62, "share_of_its_oxygens_on_Hf": 0.42}}, "Si_O_Si_bridges": 39, "oxygens_on_one_Si": 18, "O_O_bonds": 0}, "structure_from_the_learned_potentials": {"cell_angstrom": [10.5, 10.5, 29.0], "elements": "Si O Si Si Si O O O O Si O O Si O O O O O Si O O Si O O Si Si O Si O Si O O O O Si O O Si O Si O O O Si Si O Si Si Si O Si O O O Si O O O O O O O O Si O O O O O Si O O O Hf Hf Hf Hf Hf Hf O Hf O Hf O O O O O Hf Hf O O O O Hf O O O Hf O O O O O Hf O O O O Hf Hf Hf Hf O O O O O O O O Hf O Hf O O O Hf O O O O Hf O O O O Hf O Hf O O Hf O O O O Y Y Y Y O Y O O O Sr O O O O Y Sr", "tags": "1111011000111011111000110010011000100100011110010011110001100100001101111212212111112121222112222111121212112122121122111121122111221122222212221111111111111111111", "positions_angstrom": [[9.539, 0.415, 12.604], [9.428, 1.332, 13.911], [5.902, 6.279, 10.969], [2.096, 6.895, 9.322], [8.864, 7.868, 6.311], [0.351, 0.967, 11.732], [0.996, 5.637, 9.294], [5.533, 2.681, 6.649], [7.373, 4.471, 6.009], [2.384, 2.802, 8.864], [5.396, 2.584, 13.843], [9.26, 4.115, 10.101], [5.47, 5.657, 16.81], [10.433, 10.126, 8.539], [2.796, 1.905, 12.057], [8.651, 1.569, 9.545], [9.183, 6.688, 9.823], [3.373, 9.922, 9.902], [7.958, 7.693, 9.387], [9.747, 3.645, 5.36], [7.304, 3.575, 8.453], [9.928, 2.061, 5.74], [6.868, 6.014, 12.201], [4.157, 5.895, 17.774], [4.35, 5.27, 8.769], [6.373, 3.944, 7.159], [2.252, 7.279, 10.923], [0.784, 9.171, 7.527], [3.167, 4.187, 8.649], [3.27, 6.567, 12.052], [0.684, 3.519, 12.488], [6.188, 0.344, 5.63], [8.029, 0.079, 7.475], [1.421, 7.861, 8.213], [1.293, 2.35, 11.622], [2.064, 2.247, 7.401], [4.922, 0.519, 7.982], [7.971, 3.042, 9.837], [10.311, 8.581, 6.39], [8.949, 4.845, 6.141], [3.718, 6.763, 8.848], [8.143, 0.636, 11.808], [10.472, 0.738, 18.213], [9.887, 5.331, 9.183], [4.425, 0.508, 9.513], [1.906, 10.106, 6.844], [2.13, 1.106, 6.268], [7.005, 10.129, 11.248], [5.07, 1.144, 6.482], [5.334, 5.141, 7.5], [4.668, 3.108, 15.258], [4.723, 7.19, 11.636], [3.772, 2.062, 9.611], [6.56, 6.939, 9.659], [7.746, 10.481, 5.87], [3.649, 1.097, 5.684], [9.071, 6.394, 5.636], [5.125, 4.989, 10.216], [6.972, 3.152, 11.072], [9.815, 1.931, 7.369], [0.899, 1.515, 5.269], [3.298, 3.817, 14.914], [9.45, 4.824, 7.698], [9.256, 0.728, 8.308], [8.181, 7.773, 7.796], [7.981, 8.925, 5.43], [3.246, 4.963, 12.116], [5.783, 0.481, 10.503], [8.751, 1.072, 5.152], [3.016, 8.41, 14.641], [7.792, 9.098, 10.193], [1.248, 2.697, 9.975], [7.004, 9.379, 15.522], [6.981, 9.072, 23.418], [10.386, 7.814, 14.11], [8.731, 6.488, 22.32], [5.228, 1.236, 22.317], [3.472, 10.022, 19.716], [5.228, 6.486, 22.321], [3.176, 3.322, 18.629], [6.83, 10.312, 19.732], [1.175, 2.264, 16.303], [1.691, 2.0, 18.182], [1.666, 0.887, 20.189], [1.727, 10.367, 23.788], [8.529, 6.944, 14.527], [10.484, 5.08, 21.84], [1.8, 5.836, 20.006], [10.48, 9.075, 23.419], [1.728, 6.486, 22.324], [10.476, 10.329, 21.835], [0.307, 3.206, 19.019], [0.342, 6.422, 12.857], [3.477, 10.324, 21.833], [10.48, 3.823, 23.421], [6.98, 2.35, 22.029], [1.727, 2.673, 23.845], [1.657, 8.955, 19.228], [9.906, 2.432, 15.478], [6.895, 5.847, 17.672], [8.718, 6.316, 20.246], [8.731, 7.924, 23.846], [10.104, 8.668, 16.284], [5.228, 10.365, 23.79], [8.861, 2.217, 18.468], [10.48, 7.605, 22.029], [8.91, 3.525, 16.94], [9.908, 4.239, 14.687], [8.727, 10.366, 23.794], [4.984, 2.218, 18.273], [8.73, 1.237, 22.319], [3.48, 9.073, 23.418], [8.526, 9.678, 16.756], [1.729, 7.926, 23.848], [5.528, 3.854, 19.35], [3.407, 0.757, 18.176], [6.981, 10.323, 21.834], [3.478, 7.599, 22.032], [5.079, 1.095, 20.162], [5.574, 6.48, 15.453], [1.598, 9.027, 14.166], [7.001, 5.296, 19.66], [10.479, 2.357, 22.026], [3.711, 5.103, 19.559], [10.316, 6.083, 18.033], [6.98, 7.599, 22.03], [8.726, 5.115, 23.791], [0.024, 10.09, 19.765], [8.781, 0.939, 20.24], [3.052, 7.042, 13.603], [5.229, 2.673, 23.843], [3.476, 5.072, 21.838], [10.328, 5.054, 19.69], [5.243, 9.153, 19.419], [6.977, 5.073, 21.835], [3.478, 2.35, 22.03], [5.227, 5.114, 23.793], [3.478, 3.821, 23.421], [8.731, 2.674, 23.847], [1.726, 1.238, 22.315], [5.25, 6.268, 20.258], [5.23, 7.924, 23.844], [6.98, 3.821, 23.419], [1.729, 5.116, 23.8], [4.818, 1.706, 16.157], [6.884, 1.35, 18.382], [5.477, 4.014, 16.427], [1.346, 7.543, 17.299], [1.606, 4.912, 14.01], [6.546, 7.596, 13.94], [9.132, 5.616, 16.255], [0.74, 6.427, 15.505], [5.726, 0.322, 14.512], [6.423, 9.473, 12.607], [8.428, 3.847, 19.589], [8.688, 1.096, 16.511], [2.268, 9.866, 11.93], [3.064, 8.096, 16.189], [9.755, 9.349, 12.89], [4.21, 9.379, 14.116], [8.425, 9.351, 18.768], [4.676, 3.142, 11.731], [9.002, 4.843, 12.497]]}, "structure_after_r2SCAN": {"cell_angstrom": [10.5, 10.5, 29.0], "elements": "Si O Si Si Si O O O O Si O O Si O O O O O Si O O Si O O Si Si O Si O Si O O O O Si O O Si O Si O O O Si Si O Si Si Si O Si O O O Si O O O O O O O O Si O O O O O Si O O O Hf Hf Hf Hf Hf Hf O Hf O Hf O O O O O Hf Hf O O O O Hf O O O Hf O O O O O Hf O O O O Hf Hf Hf Hf O O O O O O O O Hf O Hf O O O Hf O O O O Hf O O O O Hf O Hf O O Hf O O O O Y Y Y Y O Y O O O Sr O O O O Y Sr", "tags": "1111011000111011111000110010011000100100011110010011110001100100001101111212212111112121222112222111121212112122121122111121122111221122222212221111111111111111111", "positions_angstrom": [[9.509, 0.19, 12.468], [9.516, 0.976, 13.857], [5.846, 6.208, 10.95], [2.083, 6.872, 9.303], [8.864, 7.868, 6.311], [0.294, 0.779, 11.584], [0.981, 5.62, 9.266], [5.533, 2.681, 6.649], [7.373, 4.471, 6.009], [2.384, 2.802, 8.864], [5.258, 2.351, 13.781], [9.255, 4.083, 10.076], [5.132, 5.362, 16.665], [10.433, 10.126, 8.539], [2.706, 1.762, 12.011], [8.647, 1.548, 9.552], [9.144, 6.657, 9.82], [3.321, 9.883, 9.847], [7.92, 7.653, 9.375], [9.747, 3.645, 5.36], [7.304, 3.575, 8.453], [9.928, 2.061, 5.74], [6.792, 5.922, 12.179], [3.775, 5.574, 17.586], [4.35, 5.27, 8.769], [6.373, 3.944, 7.159], [2.209, 7.203, 10.919], [0.784, 9.171, 7.527], [3.167, 4.187, 8.649], [3.178, 6.412, 12.032], [0.523, 3.312, 12.418], [6.188, 0.344, 5.63], [8.029, 0.079, 7.475], [1.421, 7.861, 8.213], [1.206, 2.187, 11.548], [2.064, 2.247, 7.401], [4.922, 0.519, 7.982], [7.963, 3.017, 9.825], [10.311, 8.581, 6.39], [8.949, 4.845, 6.141], [3.718, 6.763, 8.848], [8.07, 0.536, 11.799], [10.045, 0.408, 17.999], [9.874, 5.315, 9.184], [4.379, 0.474, 9.493], [1.906, 10.106, 6.844], [2.13, 1.106, 6.268], [6.92, 10.049, 11.233], [5.07, 1.144, 6.482], [5.334, 5.141, 7.5], [4.417, 2.819, 15.139], [4.643, 7.061, 11.664], [3.751, 2.038, 9.609], [6.518, 6.895, 9.66], [7.746, 10.481, 5.87], [3.649, 1.097, 5.684], [9.071, 6.394, 5.636], [5.104, 4.923, 10.199], [6.978, 3.114, 11.073], [9.815, 1.931, 7.369], [0.899, 1.515, 5.269], [3.07, 3.534, 14.746], [9.45, 4.824, 7.698], [9.256, 0.728, 8.308], [8.181, 7.773, 7.796], [7.981, 8.925, 5.43], [3.146, 4.81, 12.017], [5.707, 0.44, 10.52], [8.751, 1.072, 5.152], [2.865, 8.18, 14.611], [7.716, 9.058, 10.161], [1.22, 2.64, 9.936], [6.84, 9.089, 15.448], [6.57, 8.735, 23.244], [10.224, 7.621, 13.986], [8.32, 6.151, 22.145], [4.817, 0.899, 22.142], [3.1, 9.706, 19.54], [4.818, 6.148, 22.146], [2.779, 3.017, 18.491], [6.452, 10.003, 19.548], [0.871, 2.062, 16.217], [1.303, 1.695, 18.082], [1.242, 0.576, 20.015], [1.316, 10.03, 23.613], [8.35, 6.774, 14.402], [10.073, 4.742, 21.665], [1.407, 5.538, 19.838], [10.069, 8.738, 23.244], [1.318, 6.149, 22.149], [10.065, 9.992, 21.66], [-0.1, 2.884, 18.905], [0.213, 6.229, 12.755], [3.066, 9.987, 21.658], [10.069, 3.486, 23.246], [6.569, 2.012, 21.854], [1.316, 2.336, 23.67], [1.28, 8.66, 19.086], [9.637, 2.215, 15.367], [6.521, 5.569, 17.554], [8.319, 6.011, 20.073], [8.32, 7.587, 23.671], [9.927, 8.437, 16.168], [4.818, 10.028, 23.615], [8.458, 1.962, 18.292], [10.069, 7.268, 21.854], [8.601, 3.313, 16.821], [9.676, 4.015, 14.581], [8.316, 10.028, 23.619], [4.595, 1.92, 18.128], [8.32, 0.9, 22.144], [3.069, 8.735, 23.243], [8.369, 9.473, 16.634], [1.318, 7.589, 23.673], [5.119, 3.549, 19.221], [3.02, 0.465, 18.023], [6.57, 9.985, 21.659], [3.068, 7.262, 21.857], [4.688, 0.77, 19.998], [5.316, 6.142, 15.288], [1.47, 8.798, 14.074], [6.596, 4.992, 19.509], [10.068, 2.02, 21.851], [3.32, 4.794, 19.389], [9.984, 5.811, 17.891], [6.569, 7.262, 21.855], [8.315, 4.778, 23.616], [-0.378, 9.78, 19.591], [8.391, 0.632, 20.066], [2.934, 6.806, 13.595], [4.818, 2.336, 23.668], [3.064, 4.735, 21.663], [9.924, 4.75, 19.522], [4.863, 8.853, 19.231], [6.566, 4.736, 21.66], [3.067, 2.013, 21.855], [4.816, 4.777, 23.618], [3.067, 3.484, 23.246], [8.32, 2.336, 23.672], [1.316, 0.901, 22.14], [4.84, 5.967, 20.085], [4.819, 7.587, 23.669], [6.568, 3.484, 23.244], [1.318, 4.779, 23.625], [4.496, 1.406, 16.019], [6.498, 1.057, 18.224], [5.164, 3.704, 16.348], [1.123, 7.207, 17.215], [1.407, 4.694, 13.916], [6.319, 7.408, 13.884], [8.859, 5.404, 16.094], [0.52, 6.184, 15.392], [5.606, 0.094, 14.476], [6.318, 9.352, 12.562], [8.018, 3.548, 19.441], [8.276, 0.909, 16.288], [2.243, 9.726, 11.899], [2.841, 7.888, 16.164], [9.688, 9.106, 12.656], [4.113, 9.101, 14.102], [8.081, 9.056, 18.604], [4.583, 3.022, 11.697], [8.836, 4.681, 12.432]]}, "run_times": ["melt and quench of 2 cells with the learned potential PET-MAD, 64 runs (163 atoms): 2,223 to 6,086 s each on 4 vCPUs (AMD EPYC, Intel Xeon).", "r²SCAN relaxation, 128 runs (163 atoms): 107 to 1,267 s each on 16 vCPUs (AMD EPYC, Intel Xeon).", "HSE06 single point, 4 runs (163 atoms): 440 to 743 s each on 16 vCPUs (AMD EPYC)."]}